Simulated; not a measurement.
{"formula": "Sr2CoIr", "space_group": "R3m", "property": "magnetocrystalline anisotropy and orbital moments", "method": {"name": "r²SCAN with spin–orbit coupling, in the projected form, by second variation, summed by tetrahedra", "program": "dft", "known_error": "On 20 ferromagnetic metals in our tests, given their measured structures and orders, it had the measured easy direction for 16 and the anisotropy constant within a factor of two for 10, but another order can reverse its sign. r²SCAN has no unique form for spins that can tilt. On 60 random magnets with small cells, in the DFT code but with smearing, older PAW data and coarser k-meshes, the spin–orbit part in its multicollinear form, which we trust less, differed from the projected form's by a median of 21%, and had the other sign for 6. In the projected form, second variation came within 10% of self-consistent runs for 56 of the 58 of those that had both."}, "notes": ["With so heavy an element, second variation can be a third off a self-consistent result.", "The anisotropy is for 0 K, and includes the dipolar energy. We haven't tested the orbital moments against measurements.", "An element's sites are numbered as they come in the structure.", "The remaining notes are on the crystal's structure and ground state.", "r²SCAN puts the magnetic metals Cr, Fe and Co too low in energy beside many of their compounds, so one that has been made can seem unstable, most of all where that element is among its competing phases.", "r²SCAN+rVV10 can give a metal moments that are too large, or that the real one lacks, and can choose the wrong order."], "caution": "The crystal's structure or ground state is in some doubt; see the notes after the results.", "structure": {"cell": {"a": 4.109, "c": 24.706}, "sites": [["Sr", "3a", 0, 0, 0], ["Sr", "3a", 0, 0, 0.1713], ["Co", "3a", 0, 0, 0.4189], ["Ir", "3a", 0, 0, 0.7524]], "relaxed_in": "r²SCAN+rVV10", "starting_structure": "a calculated one from the Alexandria database"}, "values": {"anisotropy_constant_MJ_per_m3": 3.21, "anisotropy_energy_meV_per_magnetic_atom": 2.4, "easy_axis": "c", "direction_is_clear_of_the_k_point_error": true, "orbital_moments_μB": {"spins along c": {"Co": 0.117, "Ir": 0.011}, "spins along a": {"Co": 0.068, "Ir": 0.106}}}, "ground_state": {"method": "r²SCAN+rVV10", "program": "dft", "energy_above_hull_meV_per_atom": 47, "magnetic_order": "antiferromagnetic"}, "notes_on_the_results": {"notes": ["In the calculated order, spins are parallel out to 8.22 Å, and opposed in all of the Co–Co pairs at 8.57 Å and in all at 9.50 Å. The real crystal's pattern can be another.", "Spin–orbit coupling is added to the collinear state by second variation. In r²SCAN the spin moments within atomic spheres are Sr1 ±0.03, Co ±1.59, Ir ±0.42 μB. The magnetic atoms are taken to be those of Co.", "The easy axis is c. Spins at right angles to it, along a, cost 2.42 meV per magnetic atom more, so K = 3.21 MJ/m³, to within about 0.23 from the k-points and how they are summed.", "In meV per magnetic atom, the energy along a less that along c is made of +2.76 from spin–orbit coupling in second variation with smearing, −0.31 from removing the smearing and −0.03 from the dipolar fields between the atoms (without a sample's shape). Half the change in each element's spin–orbit energy is Sr −0.06, Co −1.18, Ir +4.43. That splits what two elements cause together equally between them, and would add up to the first part if second order were exact.", "Orbital moments are means over a site's atoms, projected on orthogonalised (Löwdin) atomic orbitals, in second variation, and positive where parallel to the atom's spin.", "The dipolar part is summed over the spin density of the run without spin–orbit coupling. It leaves out each atom's field on itself, taking an atom to be all the points that lie nearest to it.", "In its projected form, r²SCAN sees the spin density only along the direction that is being tested, so a tilt of the spins away from that direction has no exchange field.", "The finest k-mesh has 1,568 points. The directions' energies are summed on it by tetrahedra, which have no smearing but converge more slowly with the k-mesh. The density, the spin and orbital moments and the elements' shares have a Gaussian smearing of 0.1 eV. The PAW data and the cutoff, of 627 eV, are the defaults of the DFT code.", "The remaining notes are on the crystal's structure and ground state.", "Against the structure on which the magnetic orders were first compared, the lowest one's relaxation strains the crystal by up to 2.1%."]}, "run_times": {"this_property": ["r²SCAN single point (8 atoms, 196 k-points, spin-polarised): 61 s on 4 vCPUs (Intel Xeon).", "NumPy and SciPy, dipolar sum over the spin density: 8 s on 4 vCPUs (Intel Xeon).", "r²SCAN single point with force-theorem magnetic anisotropy, continued from the converged state, 2 runs (8 atoms, 196 k-points, spin-polarised): 2.6 min and 10 min (1,568-point k-mesh for the non-self-consistent bands) on 4 vCPUs (Intel Xeon).", "Together these used 56 vCPU-minutes."]}}